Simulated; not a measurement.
{"formula": "InNp2Cl8", "space_group": "C2/m", "property": "band gap", "method": {"name": "HSE06, without phonons or spin–orbit coupling", "program": "dft", "known_error": "We have no test on such magnets, and in our tests on four magnetic dioxides of actinides HSE06 missed the measured gap by 0.3 eV on average."}, "notes": ["The least direct gap is taken within one spin.", "HSE06's band edges were sought on its k-mesh, at points where the ground state's bands lie at or near their edges, and where its own levels pointed to a narrower gap. So a place that symmetry doesn't fix is usually taken from those bands, and is only rough.", "HSE06 with spin–orbit coupling isn't set up here for magnets.", "Spin–orbit coupling, which is left out, splits a partly filled f shell, and may change this gap markedly.", "Coordinates of k are in the reciprocal axes of the conventional cell.", "The remaining notes are on the crystal's structure and ground state.", "A partly filled 5f shell has several states in r²SCAN, and a calculation can end in one that is up to 0.1 eV per atom above the lowest, with another gap and another ranking of the magnetic orders.", "The ground state's moments on neptunium are the spins alone, without the orbital moments that spin–orbit coupling brings. The real moments on neptunium, and their order, may be quite different, or they may vanish.", "r²SCAN+rVV10 can give a metal moments that are too large, or that the real one lacks, and can choose the wrong order."], "structure": {"cell": {"a": 8.46, "b": 12.484, "c": 5.366, "beta": 102.3}, "sites": [["In", "2a", 0, 0, 0], ["Np", "4h", 0, 0.3194, 0.5], ["Cl", "4g", 0, 0.251, 0], ["Cl", "4i", 0.3935, 0, 0.2079], ["Cl", "8j", 0.1936, 0.1344, 0.5812]], "relaxed_in": "r²SCAN+rVV10", "starting_structure": "a calculated one from the Alexandria database"}, "values": {"band_gap_eV": 0.17, "gap_type": "indirect", "valence_top_at": "near k = (0.32, 0, −0.29)", "conduction_bottom_at": "zone-boundary point k = (0, 1, 0)", "least_direct_gap_eV": 0.26, "least_direct_gap_at": "zone-boundary point k = (0, 1, 0)", "band_gap_with_spin_orbit_eV": null}, "ground_state": {"method": "r²SCAN+rVV10", "program": "dft", "energy_above_hull_meV_per_atom": 94, "band_gap_eV": 0.0, "band_gap_with_spin_orbit_eV": 0.0, "magnetic_order": "ferromagnetic"}, "notes_on_the_results": {"notes": ["Both edges belong to the majority spin.", "The remaining notes are on the crystal's structure and ground state.", "The ground state's Fermi level lies about 0.2 eV below a gap of about 0.8 eV, with 1 hole between them for every 11 atoms. r²SCAN puts the filled 5f levels of neptunium too high and the empty ones too low, which can close a gap, and then makes its magnetic order unreliable. Such salts are usually insulators, so the real crystal may well have a gap."]}, "run_times": {"this_property": ["HSE06 single point with band energies, 2 runs (11 atoms, 75 k-points, spin-polarised): 7.7 min (bands at 12 k-points) and 13 min (bands at 5 k-points) on 16 vCPUs.", "HSE06 single point with band energies (11 atoms, 75 k-points, bands at 12 k-points, spin-polarised): 8.0 min on 32 vCPUs (Intel Xeon).", "PBEsol+U single point, 2 runs (11 atoms, 12 k-points, spin-polarised): 16 to 28 s each on 4 vCPUs (Intel Xeon).", "PBEsol+U search for the lowest filling of the orbitals (11 atoms, 12 k-points, spin-polarised, light settings): 44 s on 4 vCPUs (Intel Xeon).", "Together these used 9.8 vCPU-hours."]}}